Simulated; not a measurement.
{"formula": "AlN", "space_group": "F-43m", "property": "doping limits", "method": {"name": "r²SCAN supercells of the charged native defects, at one k-point, corrected for their size, and set against HSE06's band edges", "program": "VASP 6.6.1, with our DFT code for the band edges and the permittivity, and pydefect 0.10.1 for the correction", "known_error": "Where two crystals' limits differed by 0.75 eV or more, the one with the lower value had reached the higher measured carrier density in 26 of 26 p-type pairs, mostly against three oxides, and 36 of 47 n-type ones, and in wide gaps the limits can be too hopeful by 0.7 eV or more."}, "notes": ["The limits are from vacancies of Al and N; interstitial Al and N; the antisites N on Al and Al on N. Net charges are in brackets, with any spin. With its electrons paired, each is taken at its usual charges, or, if it has none, at growing charges of both signs, up to one that is too great for it, and beyond 4 only as far as its ions' full charges lead. Unpaired electrons are tried where one of those states has a level for them. A listed state needn't be the defect's stable one anywhere in the gap, and at a high charge may include carriers that the host traps beside it. The supercell has 72 atoms, and its images lie 9.8 Å apart. There, at one mean-value k-point, away from Γ, VASP relaxed 71 defect structures with PBEsol, and then, with r²SCAN, each defect's best at each charge that it held. A relaxation stops, often at its first step in the second functional, once it is predicted to gain under 4 meV more in the first or 8 meV in the second, and that gain is counted. One that runs out of steps may have up to 50 meV left. The size correction (after Kumagai and Oba) uses a static permittivity of 8.0.", "A limit is the Fermi level at which the first of these native defects costs nothing, and says nothing of whether a dopant dissolves or is shallow.", "The remaining notes are on the crystal's structure and ground state.", "The gap in r²SCAN is typically 20 to 30% too narrow, by our tests."], "caution": "The crystal's structure or ground state is in some doubt; see the notes after the results.", "values": {"host_band_gap_eV": 4.55, "p_type_limit_above_valence_band_eV": 0.34, "n_type_limit_below_conduction_band_eV": -1.64, "growth_for_these_limits": "the best for each doping"}, "structure": {"cell": {"a": 4.37}, "sites": [["Al", "4a", 0, 0, 0], ["N", "4c", 0.25, 0.25, 0.25]], "relaxed_in": "r²SCAN", "starting_structure": "a calculated one from the Materials Cloud three-dimensional crystals database, as copied in the data set Massive Atomic Diversity"}, "ground_state": {"method": "r²SCAN", "program": "our DFT code", "energy_above_hull_meV_per_atom": 24, "magnetic_order": "none"}, "notes_on_the_results": {"notes": ["Aligned by the mean electrostatic potential, HSE06's valence-band top lies 0.68 eV below r²SCAN's, and its conduction-band bottom 0.06 eV below r²SCAN's, whose gap is 3.93 eV with the supercell's settings. The chemical potentials are bounded by the crystal's competing phases, calculated in our DFT code with r²SCAN at 0 K, and by N₂ at 1000 K and 1 bar, with free energies from CODATA and the NIST-JANAF tables. Any lower form of its own formula is ignored.", "p-type limit: 0.34 eV, counted from the valence-band top into the gap. With the Fermi level there, interstitial Al (3+) costs nothing. This is in the growth that favours p-type doping most, with chemical potentials, counted from the elements at 0 K, of −2.18 eV for Al and −1.03 eV for N, in equilibrium with N₂ gas at 1000 K and 1 bar.", "In that growth, with the Fermi level at the valence-band top, the formation energies, in the order in which the donors would pin it, are −1.01 eV for interstitial Al (3+), −0.74 eV for the N vacancy (3+), −0.08 eV for the N vacancy (2+, spin 1/2), 1.39 eV for Al on N (4+), 2.22 eV for Al on N (5+, spin 1/2), 3.83 eV for Al on N (6+), 2.79 eV for interstitial N (3+), 1.05 eV for the N vacancy (+), 3.61 eV for Al on N (3+, spin 1/2), 2.66 eV for interstitial Al (2+, spin 1/2), 2.82 eV for interstitial N (2+, spin 1/2), 4.99 eV for N on Al (3+, spin 1/2), 5.34 eV for N on Al (2+), 6.51 eV for Al on N (2+), 3.53 eV for interstitial N (+, spin 1), 6.82 eV for N on Al (+, spin 1/2) and 9.76 eV for Al on N (+, spin 1/2). Where a defect costs more at a greater charge, by these energies it never takes that charge with the Fermi level in the gap. Interstitial Al (3+) has 4 N at 1.82 Å.", "n-type limit: −1.64 eV, counted from the conduction-band bottom into the gap, and so inside the band. Only with the Fermi level there would the Al vacancy (3−) cost nothing. This is in the growth that favours n-type doping most, with chemical potentials, counted from the elements at 0 K, of 0.00 eV for Al and −3.21 eV for N, in equilibrium with elemental Al.", "In that growth, with the Fermi level at the conduction-band bottom, the formation energies, in the order in which the acceptors would pin it, are 4.92 eV for the Al vacancy (3−), 5.80 eV for the N vacancy (3−), 4.25 eV for the N vacancy (2−, spin 1/2), 8.21 eV for interstitial N (3−), 5.91 eV for the Al vacancy (2−, spin 1/2), 12.18 eV for Al on N (4−), 3.30 eV for the N vacancy (−), 13.38 eV for N on Al (4−), 10.31 eV for Al on N (3−, spin 1/2), 11.93 eV for N on Al (3−, spin 1/2), 7.97 eV for interstitial N (2−, spin 1/2), 8.97 eV for Al on N (2−), 11.97 eV for N on Al (2−), 6.77 eV for interstitial N (−), 8.56 eV for Al on N (−, spin 1/2) and 12.06 eV for N on Al (−, spin 1/2). Where a defect costs more at a greater charge, by these energies it never takes that charge with the Fermi level in the gap. Around the Al vacancy (3−), its 4 nearest N (at first 1.89 Å away) move about 0.2 Å outwards.", "HSE06 often falls short in a gap this wide. DD-RSH-CAM, a hybrid whose exact exchange follows the crystal's screening in r²SCAN, puts the band edges 5.6 eV apart, by our DFT code and without spin–orbit coupling. With its edges in place of HSE06's, the same defects would give a p-type limit of 0.97 eV and an n-type limit of −1.27 eV. In our tests on four oxides and nitrides, published n-type limits lay within about 0.2 eV of DD-RSH-CAM's, and three p-type ones between the two hybrids'.", "N on Al (4+) is left out, since it doesn't hold that charge here, and takes electrons from the valence band or from distant atoms. N on Al (6−) and N on Al (5−) are left out, since each doesn't hold that charge here, and gives electrons to the conduction band or to distant atoms. Whether a defect holds a charge was tested only in PBEsol or r²SCAN, so a state that is left out might be held with the Fermi level between r²SCAN's band edge and HSE06's. The p-type limit lies beyond r²SCAN's own band edge, so such a state could pin the Fermi level sooner. A hole or an electron in a wide orbital that is made of a band's own states is taken to move with that band's edge from r²SCAN to HSE06. The formation energies above include that change, which is −0.11 eV for Al on N (4−) and −0.06 eV for Al on N (3−, spin 1/2). Far inside a band, a charge state that wasn't calculated can form first. So may one that the defect doesn't hold at the band's edge. Such a limit can therefore be too hopeful, by up to about 1 eV.", "The remaining notes are on the crystal's structure and ground state.", "The crystal lies 24 meV per atom above another structure of this formula, a measured one (COD 9008860) in space group P6_3mc."]}, "run_times": {"this_property": ["Our DFT code, r²SCAN single point (2 atoms, 432 k-points): 3 s on 4 vCPUs (Intel Xeon).", "Our DFT code, HSE06 single point with band energies (2 atoms, 6×6×6 k-mesh, bands at 1 k-point): 2 s on 16 vCPUs (Intel Xeon).", "Our DFT code, r²SCAN single point with band energies (2 atoms, 10×10×10 k-mesh, bands at 4 k-points): 6 s on 4 vCPUs (Intel Xeon).", "Our DFT code, r²SCAN DFPT Γ-point phonons, permittivity and Born charges with their ground state (2 atoms, 432 k-points, further k-points of its own for the field's response): 6 s on 4 vCPUs (Intel Xeon).", "pydefect, finite-size charge corrections, 106 runs: 2 to 3 s each on 4 vCPUs, summing to 4.5 min.", "Our DFT code, r²SCAN DFPT permittivity and Born charges with their ground state (2 atoms, 432 k-points, further k-points of its own for the field's response): 3 s on 4 vCPUs (AMD EPYC).", "Our DFT code, RPA@r²SCAN dielectric matrix at one q-point with its ground state (2 atoms, 16 k-points, 187 empty bands, 150 eV screening cutoff): 2 s on 4 vCPUs (AMD EPYC).", "Our DFT code, DD-RSH-CAM single point (2 atoms, 6×6×6 k-mesh): 3 s on 16 vCPUs (AMD EPYC).", "Our DFT code, DD-RSH-CAM's screened stand-in single point with band energies (2 atoms, 6×6×6 k-mesh, bands at 1 k-point): 7 s on 16 vCPUs (AMD EPYC).", "Its runs, timed or not, include those on the perfect crystal, and any on an element, but not those behind its hull of competing phases."]}}